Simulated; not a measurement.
{"fragment": "CHC(C)O", "formula": "C3HO", "face": "Ir(211)", "about": "Part of a network of reactions for the thermal atomic layer deposition of Ir on itself. The slab was cut from the crystal at rev-vdW-DF2's lattice (a = 3.859 Å), and is 8.5 Å thick, with its lowest 50% of atoms held. It has (111) terraces three atoms wide, between (100) steps. In rev-vdW-DF2's tests of this slab with Cl, CO and an adatom, a finer k-mesh than the energies' moved an energy of adsorption by up to 0.008 eV (0.4%), a wider cell (where the site was the same) by 0.009 eV (0.5%), and more held layers by 0.02 eV (1.2%), where the percentages are of those energies' mean size.", "method": "Plane-wave PAW DFT. rev-vdW-DF2 made the structures and vibrations, from starts that learned potentials proposed, and r²SCAN+rVV10, optB88-vdW and RPBE are single points on those structures. optB88-vdW is close kin to rev-vdW-DF2, so their agreement shows little, and RPBE has no dispersion, so it binds large fragments too weakly. A star marks what is adsorbed. Each fragment is alone in its cell on a clean face, where a film that grows is crowded and rough. Energies are electronic, with no zero-point energy unless they say so. The slab is Ir72, with its lowest 36 atoms held, in a cell of 1.09 nm² by 25 Å, with a dipole correction. Its k-mesh is 2×2 shifted for structures and 3×3 shifted for energies, which are extrapolated from a Gaussian smearing of 0.2 eV. Each energy had a search for lower electronic states. rev-vdW-DF2's also tested for a magnet, and the other methods have spin only where it found one. Free molecules and solids were relaxed in rev-vdW-DF2 too, in cells and meshes of their own, and each method has one cutoff for them and the slab. Atoms count as bonded within 1.22 times the sum of their covalent radii plus 0.1 Å, and hollows of different stacking aren't told apart. Wavenumbers are with the slab held still, so by the reduced mass the stretch of a bond to one of its atoms is too low, by up to about half where that atom is much the lighter.", "search": "The learned potential PET-MAD relaxed 112 starts, which were made by docking it at random sites. It then tried 64 changes to the lowest. Another learned potential relaxed 144 more starts. DFT relaxed 2 of the proposed structures.", "known_errors": ["Against 9 binding energies of H, O and small molecules on Ru, Rh and Ir, derived from measurements, the mean absolute error was 0.33 eV (29% of the mean size) in rev-vdW-DF2, 0.49 (43%) in r²SCAN+rVV10, 0.33 (29%) in optB88-vdW and 0.29 (25%) in RPBE. In rev-vdW-DF2, all of them were too strong. RPBE's error is mostly that of NH₃ and two alkanes, which it binds too weakly or not at all. In rev-vdW-DF2, 7 differences between them of over 0.2 eV (0.61 on average) were 25% off, and 100% had the right sign. So rev-vdW-DF2 missed our pass mark (0.2 eV and 25%, with differences under 50% off and 85% right in sign). Trends between faces are barely tested. No measured case had a halogen, a precursor or a large ligand, or was on Mo or a compound.", "A random 75 early fragments were searched again, about three times as hard and from another seed. In rev-vdW-DF2 that found a state over 0.1 eV lower (3% of a mean formation energy) in 6 of them, by at most 0.8 eV. The larger ones among them had had about 50 to 65 starts on PET-MAD, where later ones have 112."], "first_starts_that_became_something_else_on_PET-MAD": {"CCHCO*": 7, "cyclo[C(O)CCH]*": 5, "CHCOC*": 1, "CHCO* + C*": 1, "others": 1}, "formation_energy_eV": {"reaction": "3 CH4(g) + H2O(g) → CHC(C)O* + 6.5 H2(g)", "rev-vdW-DF2": 3.1, "r²SCAN+rVV10": 3.38, "optB88-vdW": 3.17, "RPBE": 4.25, "range": "1.15 eV, 33% of their mean size (0.28 eV without RPBE)", "signs": "agree"}, "in_rev-vdW-DF2": {"bonded": "C to 3 Ir; C to 2 Ir", "bonds_to_the_slab_Å": {"C1–Ir(s)": [1.97, 2.04, 2.04], "C3–Ir(s)": [2.08, 2.08]}, "own_bonds_Å": {"C1–C2": 1.5, "C2–C3": 1.49, "C3–H4": 1.1, "C2–O5": 1.22}, "bader_charge_e": -0.65, "bader_charges_e": {"C1": -0.38, "C2": 1.01, "C3": -0.3, "H4": 0.08, "O5": -1.05}, "work_function_eV": {"clean": 5.53, "with_it": 5.87}, "d_band_centre_of_the_bonded_atoms_when_clean_eV": -2.1, "largest_move_of_a_slab_atom_Å": 0.1, "wavenumbers_cm-1": "61 202 320 326 411 421 631 672 673 801 924 1066 1130 1633 2972", "poses_and_their_eV_above_it_on_the_structures_mesh": [["C to 3 Ir; C to 2 Ir", 0.0], ["C to 3 Ir; C to 2 Ir (×2); O to 1 Ir", 0.6]], "structure_Å": "C1 0.00 0.00 0.16; C2 -0.39 -0.48 1.52; C3 -1.33 -1.63 1.46; H4 -1.63 -2.00 2.46; O5 0.03 0.02 2.55; Ir(s) -1.37 0.52 -1.26; Ir(s) 0.78 -1.24 -1.26; Ir(s) 1.14 1.40 -0.63; Ir(s) -2.84 -1.34 0.07; Ir(s) -0.74 -3.05 0.07"}, "run_times": ["a search for a fragment's poses with the learned potential PET-MAD (77 atoms): 754 s on 16 vCPUs (Intel Xeon).", "relaxations with a learned potential, and not DFT (77 atoms): 25 s on one shared H100.", "rev-vdW-DF2 relaxation of a slab, 3 runs (72 to 77 atoms): 37 to 93 s each on 16 vCPUs (AMD EPYC).", "rev-vdW-DF2 single point on a slab, with a search for lower electronic states, 3 runs (72 to 77 atoms): 23 to 516 s each on 16 vCPUs (AMD EPYC, Intel Xeon).", "r²SCAN+rVV10 single point on a slab, with a search for lower electronic states, 2 runs (72 to 77 atoms): 120 to 291 s each on 16 vCPUs (AMD EPYC, Intel Xeon).", "optB88-vdW single point on a slab, with a search for lower electronic states, 2 runs (72 to 77 atoms): 48 to 106 s each on 16 vCPUs (AMD EPYC).", "RPBE single point on a slab, with a search for lower electronic states, 2 runs (72 to 77 atoms): 37 to 133 s each on 16 vCPUs (AMD EPYC, Intel Xeon).", "rev-vdW-DF2 force constants of an adsorbate by finite differences in the DFT code (77 atoms): 1,009 s on 16 vCPUs (Intel Xeon)."]}